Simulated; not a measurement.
{"formula": "Sr3CaHf4O12", "space_group": "Pm", "property": "point defect", "of": {"defect": "N on O's site", "site": ["O", "2c", 0.7085, 0.2872, 0.6882]}, "method": {"name": "HSE06 supercell at one k-point, with the atoms held where r²SCAN left them after a search in PBEsol, and corrected for its size", "program": "VASP 6.6.1, with our DFT code for the band gap and the permittivities, and pydefect 0.10.1 for the correction"}, "notes": ["The remaining notes are on the crystal's structure and ground state.", "The gap in r²SCAN is typically 20 to 30% too narrow, by our tests."], "caution": "Some of these results are doubtful; see the notes after them.", "values": {"host_band_gap_eV": 5.91, "stable_charges": [3, 2, 0, -1], "further_charges_may_be_stable": true, "transition_levels": [{"charges": "+3/+2", "above_valence_band_eV": 1.4, "below_conduction_band_eV": 4.5}, {"charges": "+2/0", "above_valence_band_eV": 1.83, "below_conduction_band_eV": 4.07}, {"charges": "0/-1", "above_valence_band_eV": 2.27, "below_conduction_band_eV": 3.63}]}, "structure": {"cell": {"a": 5.718, "b": 8.121, "c": 5.782, "beta": 90.16}, "sites": [["Sr", "1a", 0, 0, 0], ["Sr", "1a", 0.4846, 0, 0.507], ["Sr", "1b", 0.4981, 0.5, 0.4436], ["Ca", "1b", 0.9856, 0.5, 0.9306], ["Hf", "2c", 0.4928, 0.2525, 0.9738], ["Hf", "2c", 0.9938, 0.2519, 0.4712], ["O", "1a", 0.5635, 0, 0.9655], ["O", "1a", 0.9202, 0, 0.4485], ["O", "1b", 0.0655, 0.5, 0.5124], ["O", "1b", 0.3994, 0.5, 0.9856], ["O", "2c", 0.2092, 0.2093, 0.757], ["O", "2c", 0.2846, 0.2158, 0.2631], ["O", "2c", 0.7085, 0.2872, 0.6882], ["O", "2c", 0.7877, 0.3009, 0.1794]], "relaxed_in": "r²SCAN", "starting_structure": "a calculated one from the Materials Project"}, "ground_state": {"method": "r²SCAN", "program": "our DFT code", "energy_above_hull_meV_per_atom": 8, "magnetic_order": "none"}, "notes_on_the_results": {"notes": ["Charges from +3 to −1 were calculated, in a supercell of 80 atoms whose images lie 11.4 Å apart. There, at one mean-value k-point, away from Γ, VASP relaxed 21 defect structures with PBEsol, and then, with r²SCAN, the best at each charge that the defect held. A relaxation stops, often at its first step in the second functional, once it is predicted to gain under 4 meV more in the first or 8 meV in the second, and that gain is counted. One that runs out of steps may have up to 50 meV left. The size correction (after Kumagai and Oba) uses a static permittivity of 26 to 33 by axis. Of three sites it is on the one that is lowest at a charge of −1, by 0.02 and 0.09 eV in PBEsol. Its other charges were started only there, and on another site its levels may differ. Of the eight sites that O has, only three were calculated.", "VASP then ran HSE06 on five of the defect's structures and on the perfect cell, with the atoms held. Those are the states that were stable in r²SCAN or might become so, and the hybrid hasn't tested any other charge. The valence-band top is the perfect cell's highest level, moved by r²SCAN's step from its k-point to the true top, and the gap of 5.9 eV is HSE06's by our DFT code. These values leave out spin–orbit coupling, which narrows the ground state's gap by 0.09 eV.", "As the Fermi level rises through the gap, the defect's charge goes from +3 to +2, then 0, then −1. (+3/+2) lies 1.40 eV above the valence-band top and 4.50 eV below the conduction-band bottom. (+2/0) lies 1.83 eV above the valence-band top and 4.07 eV below the conduction-band bottom. It takes more than one electron at once (negative U), and there the charge +1 lies 0.16 eV higher. (0/−1) lies 2.27 eV above the valence-band top and 3.63 eV below the conduction-band bottom.", "Counting from the valence-band top, the study from r²SCAN's energies, in the same gap, has (+3/+2) at 1.48 eV; (+2/+1) at 1.70 eV; (+1/0) at 1.71 eV; (0/−1) at 2.32 eV.", "At a charge of −1, it has 2 Hf at 2.03 Å and 1 Sr at 2.57 Å, where O had 2 Hf at 2.08 Å and 1 Sr at 2.53 Å. At a charge of 0, with one unpaired electron and 74% of the atoms' spin on one N, it has 2 Hf at 2.15 Å and 1 Sr at 2.63 Å, where O had 2 Hf at 2.08 Å and 1 Sr at 2.53 Å. At a charge of +2, with one unpaired electron and 62% of the atoms' spin on one N, it has 1 O at 1.39 Å, 2 Hf at 2.18 to 2.26 Å and 1 Sr at 2.66 Å, where O had 2 Hf at 2.08 Å and 1 Sr at 2.53 Å, and one O atom has moved 1.4 Å towards the defect's site. At a charge of +3, with two unpaired electrons and 85% of the atoms' spin on one N and one O, it has 1 O at 1.29 Å and 1 Sr at 2.66 Å, where O had 2 Hf at 2.08 Å and 1 Sr at 2.53 Å (of which 2 Hf are now 2.35 Å away), and lies 0.4 Å off the site, and one O atom has moved 1.4 Å towards the defect's site.", "At a charge of +3, HSE06 leaves a force of 1.5 eV/Å, net of any in the perfect cell, on an atom, so that state might gain up to some tenths of an eV by relaxing.", "No charge more positive than +3 was calculated, though it may reach one, so a level may be missing. Each charge's spin was chosen at a k-point that splits degenerate levels, and in PBEsol unless another came close there, so a higher one may be the true one. Only the nearest neighbours are listed, so longer bonds may be left out.", "HSE06 often makes so wide a gap too narrow, by a few tenths of an eV or, in the widest, by over 2 eV, so levels may lie further from one edge or both than is given, and one just inside the true gap may be missed."], "on_the_method": {"known_error": "Only two deep acceptors' levels were checked, which were 0.06 and 0.13 eV deeper than measured."}}, "run_times": {"this_property": ["Our DFT code, r²SCAN single point (20 atoms, 36 k-points): 29 s on 4 vCPUs (Intel Xeon).", "Our DFT code, HSE06 single point with band energies (20 atoms, 24 k-points, bands at 1 k-point): 89 s on 16 vCPUs (Intel Xeon).", "Our DFT code, r²SCAN single point with band energies (20 atoms, 64 k-points, bands at 4 k-points): 43 s on 4 vCPUs (Intel Xeon).", "Our DFT code, r²SCAN DFPT Γ-point phonons, permittivity and Born charges with their ground state (20 atoms, 36 k-points, further k-points of its own for the field's response): 1.8 min on 16 vCPUs (Intel Xeon).", "pydefect, finite-size charge corrections, 27 runs: 1 to 4 s each on 4 vCPUs, summing to 52 s.", "Its runs, timed or not, include those on the perfect crystal, and the semilocal search for the defect's structures."]}}